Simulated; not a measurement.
{"material": "amorphous Hf₇₀Ga₃₀ oxide", "nominal_atomic_percent": {"Ga": 10.53, "Hf": 24.56, "O": 64.91}, "how_its_cells_were_made": "The learned potential PET-MAD-S 1.6 cooled 6 melts of about 98 atoms (starting temperature 4200 to 4400 K) at 92 to 97 K/ps, with its pressure corrected to DFT's, to 45% of their starting temperature, and then to 300 K in a few ps. VASP, in r²SCAN+rVV10 without spin, then relaxed each glass's atoms and volume at 0 K. Springs kept the hot anions from pairing. So fast a quench leaves more disorder than a real glass has, and the composition may really crystallise or unmix.", "cells": 6, "density": {"method": "The volume that VASP's r²SCAN+rVV10 gave after the learned potential's quench.", "known_error": "It was 4% from the measured density (root mean square) in 45 oxide glasses and dense films.", "g_per_cm3": 8.32}, "thermal_conductivity": {"method": "Calculated by the harmonic theory of Allen and Feldman, in r²SCAN+rVV10 without spin, by our plane-wave PAW DFT code. That relaxed each cell's atoms again at its volume, to 0.003 eV/Å, and found its force constants by perturbation theory, at 500 eV and Γ. They were interpolated to 4×4×4 wavevectors, with the long-ranged forces of the Born charges. A mode's diffusivity sums its couplings to the others by the heat flux, and we gave that sum's delta function a Gaussian's standard deviation of 1.1 to 1.2 meV, which is four spacings of the lower half of the modes. The modes have Bose–Einstein statistics, and the structure is frozen at every temperature. Anharmonicity, the long free paths of sound waves, any electrons' heat and a film's interfaces are left out.", "known_error": "It usually reads low, and it failed its check on films. For about 55 bulk oxide glasses at room temperature, it gave a median 0.8 of the measured value, and 0.65 to 1.1 for eight in ten. About a quarter of those were measured as diffusivities, which we multiplied by our own heat capacities. For 19 oxide and nitride films the median was 0.8 too, but that range was 0.5 to 1.6, and it predicted the changes between one laboratory's films no better than assuming none. In–Zn and In–Ga–Zn oxides read 0.45 to 0.75, and no oxide of Hf or Zr could be checked. Other temperatures are nearly unchecked, and the cold values can be much lower still, as Si₃N₄'s was at 100 K.", "numerical_tests": "In tests on three to fourteen oxide cells each, other k-points, a higher cutoff or HSE06 moved the value at 300 K by under 2%. Twice the atoms moved Al₂O₃'s by 2%, and SiO₂'s by −1 ± 8%. VASP's force constants, with our own sum, agreed within 3% in two cells.", "cautions": ["Some of these results are doubtful; see the notes after them."], "at_300_k_w_per_m_k": 0.801, "its_standard_error_over_the_cells": 0.007, "by_cell_at_300_k_w_per_m_k": {"1": 0.827, "2": 0.799, "3": 0.789, "4": 0.778, "5": 0.808, "6": 0.808}, "thermal_diffusivity_at_300_k_mm2_per_s": 0.315, "by_temperature_w_per_m_k": {"100 K": 0.401, "150 K": 0.55, "200 K": 0.661, "250 K": 0.742, "300 K": 0.801, "400 K": 0.876, "500 K": 0.917, "600 K": 0.942}, "notes_on_the_results": {"cautions": ["In cell 5, the Bragg reflections are near or over our limit for a glass, so there may be some crystalline order.", "In cell 5, some interpolated modes away from Γ are imaginary, and are left out."]}}, "minimum_thermal_conductivity": {"method": "Cahill and Pohl's formula, for comparison, with the speeds of sound from Voigt's averages of VASP's r²SCAN+rVV10 elastic constants. For those a learned potential proposed how the ions follow a strain.", "known_error": "For about 75 oxides and nitrides, the value at 300 K was a median 1.0 times the measured one, and 0.7 to 1.6 for eight in ten. Such cells' Young's moduli average about a fifth under the measured ones, so the speeds are probably a tenth low.", "longitudinal_and_transverse_speeds_km_per_s": [4.68, 2.42], "at_300_k_w_per_m_k": 0.9, "at_high_temperature_w_per_m_k": 1.0}, "thermodynamics": {"method": "Our harmonic sums over the same r²SCAN+rVV10 modes of our DFT code, at constant volume.", "known_error": "They weren't checked against measurements. They leave out anharmonicity, expansion, the glass transition and the configurational entropy.", "heat_capacity_j_per_g_k": {"100 K": 0.13, "150 K": 0.192, "200 K": 0.241, "250 K": 0.278, "300 K": 0.306, "400 K": 0.341, "500 K": 0.361, "600 K": 0.373}, "vibrational_entropy_at_300_k_j_per_k_and_mole_of_atoms": 20.2, "zero_point_energy_mev_per_atom": 68.3}, "vibrations": {"method": "Our sums over the same harmonic r²SCAN+rVV10 modes and Allen–Feldman diffusivities of our DFT code, with the cells pooled. A participation ratio is 1 where all atoms share a mode's energy equally.", "known_error": "They weren't checked against measurements. In four cells of various glasses, VASP's wavenumbers agreed within about 5 cm⁻¹ (root mean square). So small a cell describes the lowest band poorly, and overstates a localised mode's participation ratio.", "columns": ["per cent of the modes", "their mean diffusivity in mm²/s", "per cent of the conductivity at 300 K", "their mean participation ratio at Γ", "per cent of the infrared intensity at Γ, by the Born charges of every cell"], "by_wavenumber_per_cm": {"0 to 50": [1.9, 0.776, 6.1, 0.18, 0.2], "50 to 100": [8.0, 0.458, 15.3, 0.24, 0.7], "100 to 150": [10.1, 0.361, 14.9, 0.28, 1.6], "150 to 200": [9.2, 0.323, 11.7, 0.35, 3.1], "200 to 250": [8.4, 0.261, 8.4, 0.36, 6.0], "250 to 300": [7.3, 0.255, 6.8, 0.36, 10.4], "300 to 350": [7.0, 0.273, 6.5, 0.35, 14.2], "350 to 400": [6.2, 0.289, 5.8, 0.33, 11.0], "400 to 450": [6.6, 0.28, 5.5, 0.32, 10.8], "450 to 500": [6.5, 0.264, 4.8, 0.3, 10.9], "500 to 550": [6.0, 0.247, 3.8, 0.27, 9.3], "550 to 600": [5.0, 0.264, 3.1, 0.26, 6.9], "600 to 650": [4.4, 0.274, 2.5, 0.24, 4.2], "650 to 700": [3.9, 0.285, 2.1, 0.25, 3.4], "700 to 750": [3.6, 0.257, 1.6, 0.22, 2.9], "750 to 800": [3.5, 0.181, 1.0, 0.15, 1.9], "800 to 850": [1.7, 0.068, 0.1, 0.07, 1.1], "850 to 900": [0.6, 0.054, 0.0, 0.03, 1.0], "900 to 950": [0.1, 0.043, 0.0, 0.02, 0.1], "950 to 1000": [0.1, 0.04, 0.0, 0.01, 0.3]}}, "dielectric_response": {"method": "Perturbation theory in r²SCAN+rVV10 by our DFT code, on a shifted 2×2×2 mesh, with the ions' part from the harmonic modes at Γ. One soft mode can dominate that part in a cell, so these are medians over every cell.", "known_error": "These weren't themselves checked against measurements. In 356 oxide cells both constants were a median 2% above those of a method in VASP, whose static constant erred by about 25% against measured oxides. That one was 1.6 to 1.8 times too high for five of nine films with much La or Zr, and only 0.4 to 0.6 of the four highest measured constants, those of Nb₂O₅, SrTa₂O₆, LaLuO₃ and a bismuth borate.", "electronic_dielectric_constant": 4.13, "static_dielectric_constant": 17.9, "mean_born_charges_e": {"Ga": 3.11, "Hf": 4.93, "O": -2.37}}, "run_times": ["r²SCAN+rVV10 relaxation, perturbation theory with a field and Allen–Feldman sums in our DFT code, 6 runs (97 to 102 atoms): 641 to 1,042 s each on 16 vCPUs (AMD EPYC)."]}